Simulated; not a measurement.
{"formula": "BaMg3(CO3)4", "space_group": "R32", "property": "point defect", "of": {"defect": "Ba on Mg's site"}, "method": {"name": "r²SCAN supercell at one k-point, searched from several starting structures in PBEsol, relaxed in VASP, given its energies by single points in our DFT code, corrected for its size, and set against HSE06's band edges", "program": "VASP 6.6.1 for the supercells' structures, with our DFT code for their energies, our DFT code for the band edges and the permittivity, and pydefect 0.10.1 for the correction", "known_error": "This sort of defect wasn't checked systematically, but donors' levels deeper than 0.1 eV were 0.4 eV from measured ones on average, and anion vacancies' 0.6 eV, and localised holes were up to 0.8 eV too deep; formation energies were 0.5 eV off for Schottky and Frenkel pairs, nearly all in halides, and a like calculation of neutral oxygen vacancies was 0.8 eV off. All those tests but the oxygen vacancies' had VASP's energies for the supercells, and not our DFT code's. The cells weren't relaxed again in our DFT code, which would usually change the energies only slightly. A capture's relaxation and emission peak are more sensitive to that."}, "notes": ["Charges from +2 to −2 were calculated, in a supercell of 80 atoms whose images lie 9.6 Å apart. There, at one mean-value k-point, away from Γ, VASP relaxed 19 defect structures with PBEsol, and then, with r²SCAN, the best at each charge that the defect held. A relaxation stops, often at its first step in the second functional, once it is predicted to gain under 4 meV more in the first or 8 meV in the second, and that gain is counted. One that runs out of steps may have up to 50 meV left. The size correction (after Kumagai and Oba) uses a static permittivity of 8 to 20 by axis.", "The remaining notes are on the crystal's structure and ground state.", "The gap in r²SCAN is typically 20 to 30% too narrow, by our tests."], "caution": "Some of these results are doubtful; see the notes after them.", "values": {"host_band_gap_eV": 6.81, "stable_charges": [1, 0], "further_charges_may_be_stable": true, "transition_levels": [{"charges": "+1/0", "above_valence_band_eV": 1.33, "below_conduction_band_eV": 5.48, "kind": "hole localised at the defect"}], "formation_energy_with_fermi_level_at_valence_band_top_eV": {"+1": 0.7, "0": 2.03}, "formation_energy_with_fermi_level_in_mid_gap_eV": 2.03, "growth_for_these_energies": {"favours_the_defect": "most", "chemical_potentials_from_elements_at_0_K_eV": {"Ba": -4.59, "Mg": -3.39}, "in_equilibrium_with": ["the phases into which the crystal would decompose, in its place", "solid BaCO₃ from the Materials Project", "solid MgCO₃ from the Materials Project"]}, "unpaired_electrons": {"+1": 1, "0": 0}, "capture_of_a_carrier": {"charge_before": 1, "captures": "electron", "zero_phonon_line_eV": 5.48, "relaxation_energy_eV": 1.53, "mean_phonon_energy_meV": 93, "huang_rhys_factor": null, "classical_barrier_to_nonradiative_capture_eV": 2.55, "emission_peak_if_radiative_eV": 3.95, "emission_width_at_300_K_eV": 0.91}}, "structure": {"cell": {"a": 9.638, "c": 8.128}, "sites": [["Ba", "3a", 0, 0, 0], ["Mg", "9d", 0.5488, 0, 0], ["C", "3b", 0, 0, 0.5], ["C", "9e", 0.4496, 0, 0.5], ["O", "9e", 0.5854, 0, 0.5], ["O", "9e", 0.8659, 0, 0.5], ["O", "18f", 0.0121, 0.2164, 0.2007]], "relaxed_in": "r²SCAN", "starting_structure": "a calculated one from the Alexandria database"}, "ground_state": {"method": "r²SCAN", "program": "our DFT code", "energy_above_hull_meV_per_atom": 36, "magnetic_order": "none"}, "notes_on_the_results": {"notes": ["Aligned by the mean electrostatic potential, HSE06's valence-band top lies 0.93 eV below r²SCAN's, and its conduction-band bottom 0.43 eV above r²SCAN's, whose gap is 5.46 eV with the supercell's settings. Unless it is said below, a deep level stays put while those edges move, so its depth changes by that edge's shift.", "The formation energies and levels are from single points in our DFT code with r²SCAN, at the same k-point, on the structures that VASP relaxed: the perfect cell's and the defect's at charges of +2, +1, 0, −1 and −2, and also as the trapped hole distorts it. The elements' energies are our DFT code's too, as the chemical potentials are. The structures, the spins, the orbitals that decide which states count and the relaxation that follows a capture are VASP's. So are r²SCAN's own gap and band edges above, and the energy by which the perfect crystal traps a carrier, which therefore compares only roughly with the energies here.", "At the level (+1/0) the hole is localised on a pair of O that were 2.23 Å apart. Its energy is taken from the orbital that it empties, in the distorted cell with that orbital filled, since r²SCAN would spread it out, and moves with the valence-band top from r²SCAN to HSE06.", "At a charge of 0, it has 6 O at 2.47 to 2.63 Å, where Mg had 6 O at 2.02 to 2.15 Å, and lies 0.3 Å off the site, and 2 O atoms have moved 0.7 to 0.8 Å away from the defect's site. At a charge of −1, with one unpaired electron and 43% of the atoms' spin on one C, it has 6 O at 2.48 to 2.65 Å and 1 C at 2.88 Å, where Mg had 6 O at 2.02 to 2.15 Å, and lies 0.4 Å off the site, and 3 O atoms have moved 0.7 to 0.8 Å away from the defect's site. At a charge of −2, it has 7 O at 2.48 to 2.98 Å and 1 C at 2.66 Å, where Mg had 6 O at 2.02 to 2.15 Å, and lies 0.3 Å off the site, and 2 O atoms have moved 0.7 to 0.9 Å away from the defect's site. At a charge of +1 the defect has the localised hole. It is shared by two O, which close from 2.23 to 2.10 Å and hold 47% and 42% of its orbital. Farther out, one Ba at 4.06 Å moves most, by 0.82 Å.", "These energies put the crystal 36 meV per atom above its competing phases of other formulas, so it is taken as level with them, which narrows the chemical potentials' range or fixes them.", "At a charge of +1 the defect can capture an electron from the conduction-band bottom, which frees 5.48 eV. The atoms then move, and give 1.53 eV to phonons, so the emission peaks at 3.95 eV. Of that relaxation, 0.53 eV is the correction for the cell's size, mostly for the ions' polarisation beyond it. The motion and its forces are only those within the cell. By the forces that set off that motion, the phonons' mean energy is 93 meV, and so the Huang–Rhys factor is 16. That makes the band 0.89 eV wide at half its height in the cold, and 0.91 eV at 300 K. The two states' parabolas cross 2.5 eV up, which is the classical barrier to capture without light. Any error in HSE06's gap passes into these energies. Stiff modes rule the phonons' mean energy, and far softer ones may rule the atoms' motion, so that Huang–Rhys factor can't be trusted. The electron is taken from its band's edge, though by this method it first traps itself in this crystal, by 1.82 eV, which would lower the zero-phonon line by as much. In our tests in GaN, this method's emission peaks were 0.15 to 0.9 eV too low.", "At a charge of −1, but for the move of the conduction-band bottom to HSE06's, electrons are bound hardly more deeply than in the perfect crystal, if at all, and may lie on the host. So that charge isn't counted. By this method a hole also traps itself in the perfect crystal, by 1.21 eV, so no more than the rest of its depth binds it to the defect. Whether a charge more negative than 0 is stable isn't known, since that turns on an energy that this method can't give.", "These numbers aren't settled, and are only for information. With the Fermi level at the valence-band top, the formation energy came out at 7.68 eV at a charge of −1 and 13.65 eV at −2. Counted from the valence-band top, the runs put the level (0/−1) at 5.65 eV and the level (−1/−2) at 5.97 eV.", "O₂ is taken as no richer than at 1000 K and 1 bar, and all else is at 0 K. The supercell's shape and volume were held, and the strain around this Ba reaches its images, so the formation energies may be too high or too low.", "By this method, the last hole at a charge of +1 is bound hardly more deeply, if at all, than one that traps itself in the perfect crystal, which gains 1.21 eV with its self-interaction avoided. So it may belong or pass to the host, and that charge may not be stable. An electron that might trap itself beside it wasn't sought. This Ba has its usual valence at a charge of 0, so at −2 the last electrons may be trapped on the host's atoms beside it. Only the nearest neighbours are listed, so longer bonds may be left out. HSE06 often makes so wide a gap too narrow, by a few tenths of an eV or, in the widest, by over 2 eV, so levels may lie further from one edge or both than is given, and one just inside the true gap may be missed. The edges' error also passes into the formation energies of charged states, and of those with a shallow or localised carrier."]}, "run_times": {"this_property": ["Our DFT code, r²SCAN single point (20 atoms, 54 k-points): 11 s on 4 vCPUs (AMD EPYC).", "Our DFT code, HSE06 single point with band energies (20 atoms, 3×3×3 k-mesh, bands at 4 k-points): 45 s on 16 vCPUs (AMD EPYC).", "Our DFT code, r²SCAN single point with band energies (20 atoms, 100 k-points, bands at 4 k-points): 13 s on 4 vCPUs (AMD EPYC).", "Our DFT code, r²SCAN DFPT Γ-point phonons, permittivity and Born charges with their ground state (20 atoms, 54 k-points, further k-points of its own for the field's response): 33 s on 16 vCPUs (AMD EPYC).", "pydefect, finite-size charge corrections, 35 runs: 2 to 5 s each on 4 vCPUs, summing to 90 s.", "Our DFT code, r²SCAN single point, 7 runs (80 atoms, 1 k-point): from 11 s to 49 s (spin-polarised, charged cell) on 4 vCPUs (Intel Xeon), summing to 2.8 min.", "Our DFT code, r²SCAN single point with band energies (20 atoms, 100 k-points, bands at 14 k-points): 17 s on 4 vCPUs (Intel Xeon).", "Its runs, timed or not, include those on the perfect crystal, and any on an element, but not those behind its hull of competing phases."]}}